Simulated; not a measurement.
{"formula": "ScNi6Ga6", "space_group": "Immm", "property": "electric field gradients and quadrupole couplings", "method": {"name": "r²SCAN", "program": "our DFT code", "known_error": "In our tests on 74 crystals, none a known magnet or with a U, 83 quadrupole couplings lay typically 10% from the measured ones, but small ones can be far off, and in four salts with nearly degenerate d orbitals Fe's Mössbauer splittings were mostly 1.6 to 3 times too large."}, "notes": ["The gradients are for atoms at rest. Vzz is the tensor's principal value of largest size. A coupling is the size of eQVzz/h, for the isotope's tabulated quadrupole moment Q (Stone, IAEA, INDC(NDS)-0833, 2021). A site's number counts its element's sites in the structure's order.", "The gradients are those of the magnetic state, whose order, uneven filling of the orbitals or slight distortion can give a site a gradient or an asymmetry that the structure's symmetry forbids. Where it makes a site's atoms differ, the largest is given. An NQR line leaves out the hyperfine field of that order, which would split it."], "caution": "Some of these results are doubtful; see the notes after them.", "values": {"sites": {"Sc": {"Vzz_1e21_V_per_m2": -1.86, "asymmetry": 0.18, "isotope": "45Sc", "quadrupole_coupling_size_MHz": 9.91, "highest_NQR_line_MHz": 2.12}, "Ni1": {"Vzz_1e21_V_per_m2": -2.11, "asymmetry": 0.59, "isotope": "61Ni", "quadrupole_coupling_size_MHz": 8.26, "highest_NQR_line_MHz": 4.37}, "Ni2": {"Vzz_1e21_V_per_m2": -1.58, "asymmetry": 0.6, "isotope": "61Ni", "quadrupole_coupling_size_MHz": 6.19, "highest_NQR_line_MHz": 3.27}, "Ga1": {"Vzz_1e21_V_per_m2": -2.26, "asymmetry": 0.65, "Vzz_axis": "along b (along its bonds to Ga and Sc)", "isotope": "69Ga", "quadrupole_coupling_size_MHz": 9.33, "highest_NQR_line_MHz": 4.99}, "Ga2": {"Vzz_1e21_V_per_m2": -9.76, "asymmetry": 0.71, "Vzz_axis": "along b", "isotope": "69Ga", "quadrupole_coupling_size_MHz": 40.3, "highest_NQR_line_MHz": 21.8}, "Ga3": {"Vzz_1e21_V_per_m2": -9.9, "asymmetry": 0.72, "Vzz_axis": "along b", "isotope": "69Ga", "quadrupole_coupling_size_MHz": 40.9, "highest_NQR_line_MHz": 22.2}}}, "structure": {"cell": {"a": 4.933, "b": 8.075, "c": 8.512}, "sites": [["Sc", "2a", 0, 0, 0], ["Ni", "4h", 0, 0.2611, 0.5], ["Ni", "8k", 0.25, 0.25, 0.25], ["Ga", "4g", 0, 0.3381, 0], ["Ga", "4i", 0, 0, 0.3418], ["Ga", "4j", 0.5, 0, 0.1794]], "relaxed_in": "r²SCAN", "starting_structure": "a calculated one from the Alexandria database"}, "ground_state": {"method": "r²SCAN", "program": "our DFT code", "energy_above_hull_meV_per_atom": 6, "magnetic_order": "ferromagnetic", "kind_of_order_is_decided_in_this_method": false}, "notes_on_the_results": {"notes": ["By Löwdin's projections, Ga1's p orbital along the axis of Vzz holds 0.82 electrons, and the two across it 0.78 each on average; Ga2's p orbital along the axis of Vzz holds 0.96 electrons, and the two across it 0.71 each on average; Ga3's p orbital along the axis of Vzz holds 0.98 electrons, and the two across it 0.77 each on average. These counts move charge from anions to cations, so they compare only between sites with like neighbours, and to about 0.03 electron. In our tests such counts followed large changes of a gradient, but not always those of about 10%.", "The gradient at Ni1 and Ni2 is less sure than the known error says. In our repeats of gradients over 0.3 × 10²¹ V/m² that passed our other checks, our DFT code's and VASP's sizes differed by over a quarter at 17 of 48 sites of Ni and 12 of 44 of Ir, against 4% of all others.", "At Sc, Ni1 and Ni2, a coarser mesh of k-points may change the gradient by up to a quarter, or by 0.04 × 10²¹ V/m² where it is small.", "The remaining notes are on the crystal's structure and ground state.", "The magnetic order is undecided, since the lowest states are too close to rank with confidence. DFT often gives a metal weak moments that the real one lacks, so this one's may not be real."]}, "run_times": {"this_property": ["Our DFT code, r²SCAN single point with electric field gradients, 2 runs (13 atoms, spin-polarised): 52 s (540 k-points) and 88 s (1,215 k-points) on 16 vCPUs (AMD EPYC).", "Our DFT code, r²SCAN single point (13 atoms, 540 k-points, spin-polarised): 60 s on 16 vCPUs (AMD EPYC).", "Together these used 53 vCPU-minutes."]}}